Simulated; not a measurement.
{"formula": "Zn8Se7S", "space_group": "F-43m", "property": "core-level shift in X-ray photoemission", "of": {"line": "Se 3d", "reference": "2H-NbSe₂, in space group 194"}, "method": {"name": "r²SCAN without spin–orbit coupling, with a core electron taken out of one atom in a supercell of 64 atoms, and the valence electrons relaxed (ΔSCF). Our own script subtracts the reference crystal's result", "program": "VASP 6.6.1, with our DFT code and pydefect 0.10.1 for a charged supercell's images", "known_error": "In our tests on 31 lines of mostly covalent crystals with a gap and no oxygen or halogen, it missed the measured shifts by 0.3 eV on average, usually too high, and by about 0.9 in diamond, AlN and ZnS, while in ionic oxides most shifts were about 1 eV too high."}, "notes": ["The hole leaves the supercell charged. The screening part includes a correction of +0.29 eV for its periodic images, with the electrons' permittivity of 6.3 that our DFT code gives in r²SCAN.", "Counted from the valence band's top, as the known error's measurements of such crystals are too, a shift tells as much of that top as of the atom's charge. Counted from the Fermi level, as most spectra are, the line would lie higher by up to that top's real distance from the conduction band. The top is r²SCAN's, whose error differs between kinds of state, so a small shift between two crystals with unlike tops may be the functional's.", "The sites of Se are numbered as the structure lists them, and a value without a site is the mean over its atoms.", "A positive shift is a higher binding energy than the reference's. The initial-state part is from the level's depth in the ground state, and the screening part is positive where the hole is screened less well than in the reference. Satellites, vibrations and surfaces are left out.", "The level's depth is from the crystal's own cell, and the screening part from two runs of the supercell with the same settings, with the hole and without. There the hole's atom is a species of its own, and the others may have softer PAW files.", "The reference was calculated at its measured structure.", "The remaining notes are on the crystal's structure and ground state.", "The gap in r²SCAN is typically 20 to 30% too narrow, by our tests."], "structure": {"cell": {"a": 11.264}, "sites": [["Zn", "16e", 0.1252, 0.1252, 0.1252], ["Zn", "16e", 0.6216, 0.6216, 0.6216], ["Se", "4a", 0, 0, 0], ["Se", "24g", 0.5006, 0.25, 0.25], ["S", "4b", 0.5, 0.5, 0.5]], "relaxed_in": "r²SCAN", "starting_structure": "an ordered model of a disordered alloy, made by putting other elements into a structure from the Materials Project or the Crystallography Open Database and relaxing it with the learned potential PET-OMat"}, "values": {"binding_energy_from_the_valence_band_top_eV": 53.44, "binding_energy_shift_eV": 0.34, "initial_state_part_eV": -0.47, "screening_part_eV": 0.81, "binding_energy_from_the_valence_band_top_by_site_eV": {"Se1": 53.41, "Se2": 53.45}, "binding_energy_shift_by_site_eV": {"Se1": 0.31, "Se2": 0.35}, "initial_state_part_by_site_eV": {"Se1": -0.5, "Se2": -0.46}, "screening_part_by_site_eV": {"Se1": 0.81, "Se2": 0.81}, "counted_from": "the valence band's top", "reference_counted_from": "the Fermi level"}, "ground_state": {"method": "r²SCAN", "program": "our DFT code", "energy_above_hull_meV_per_atom": 5, "magnetic_order": "none"}, "run_times": {"this_property": ["Our DFT code, r²SCAN DFPT permittivity and Born charges with their ground state (16 atoms, 4×4×4 k-mesh, further k-points of its own for the field's response): 31 s on 16 vCPUs (AMD EPYC).", "pydefect, image-charge correction: 2 s on 4 vCPUs (AMD EPYC).", "Its runs, timed or not, include those on its reference."]}}